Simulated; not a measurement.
{"formula": "YTi2Al5", "space_group": "I4/mmm", "property": "electric field gradients and quadrupole couplings", "method": {"name": "r²SCAN", "program": "dft", "known_error": "In our tests on 74 crystals, none a known magnet or with a U, 83 quadrupole couplings lay typically 10% from the measured ones, but small ones can be far off, and in four salts with nearly degenerate d orbitals Fe's Mössbauer splittings were mostly 1.6 to 3 times too large."}, "notes": ["The gradients are for atoms at rest. Vzz is the tensor's principal value of largest size. A coupling is the size of eQVzz/h, for the isotope's tabulated quadrupole moment Q (Stone, IAEA, INDC(NDS)-0833, 2021). A site's number counts its element's sites in the structure's order.", "The gradients are those of the magnetic state, whose order, uneven filling of the orbitals or slight distortion can give a site a gradient or an asymmetry that the structure's symmetry forbids. Where it makes a site's atoms differ, the largest is given. An NQR line leaves out the hyperfine field of that order, which would split it."], "caution": "Some of these results are doubtful; see the notes after them.", "structure": {"cell": {"a": 4.096, "c": 16.853}, "sites": [["Y", "2a", 0, 0, 0], ["Ti", "4e", 0, 0, 0.2427], ["Al", "2b", 0, 0, 0.5], ["Al", "8g", 0, 0.5, 0.1334]], "relaxed_in": "r²SCAN", "starting_structure": "a calculated one from the Alexandria database"}, "values": {"sites": {"Y": {"Vzz_1e21_V_per_m2": 2.42, "asymmetry": 0.0}, "Ti": {"Vzz_1e21_V_per_m2": 1.97, "asymmetry": 0.0, "isotope": "49Ti", "quadrupole_coupling_size_MHz": 11.8, "highest_NQR_line_MHz": 2.52}, "Al1": {"Vzz_1e21_V_per_m2": 2.38, "asymmetry": 0.0, "Vzz_axis": "along c", "isotope": "27Al", "quadrupole_coupling_size_MHz": 8.44, "highest_NQR_line_MHz": 2.53}, "Al2": {"Vzz_1e21_V_per_m2": 1.69, "asymmetry": 0.68, "Vzz_axis": "at right angles to c", "isotope": "27Al", "quadrupole_coupling_size_MHz": 5.98, "highest_NQR_line_MHz": 1.67}}}, "ground_state": {"method": "r²SCAN", "program": "dft", "energy_above_hull_meV_per_atom": 76, "magnetic_order": "antiferromagnetic", "kind_of_order_is_decided_in_this_method": false}, "notes_on_the_results": {"notes": ["By Löwdin's projections, Al1's p orbital along the axis of Vzz holds 0.58 electrons, and the two across it 0.73 each on average; Al2's p orbital along the axis of Vzz holds 0.70 electrons, and the two across it 0.82 each on average. These counts move charge from anions to cations, so they compare only between sites with like neighbours, and to about 0.03 electron. In our tests an imbalance of under 0.2 electron followed the gradient poorly.", "At Y and Ti, a coarser mesh of k-points may change the gradient by up to a quarter, or by 0.04 × 10²¹ V/m² where it is small.", "The remaining notes are on the crystal's structure and ground state.", "The magnetic order is undecided, since the lowest states are too close to rank with confidence. Only some starts reach its moments, and DFT often gives such a metal moments that the real one lacks, so this one's may not be real."]}, "run_times": {"this_property": ["r²SCAN single point with electric field gradients, 2 runs (16 atoms, spin-polarised): 26 s (288 k-points) and 41 s (676 k-points) on 16 vCPUs (AMD EPYC).", "r²SCAN single point (16 atoms, 288 k-points, spin-polarised): 34 s on 16 vCPUs (AMD EPYC).", "Together these used 27 vCPU-minutes."]}}